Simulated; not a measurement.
{"formula": "FrNa2Bi", "space_group": "Pmmn", "property": "spin–orbit splittings at the band edges", "method": {"name": "r²SCAN with spin–orbit coupling", "program": "dft", "known_error": "In our tests on 11 semiconductors with no atom heavier than tellurium, r²SCAN's split-off energies were typically 5% under the measured ones (in Carrier and Wei, arXiv:cond-mat/0403409), while its gaps are usually too narrow, and its spin splittings have had only one test against measurement (Sakano et al., arXiv:1205.3005)."}, "notes": ["The bands, and so the gap, were made self-consistent with spin–orbit coupling, with no atom moved.", "The remaining notes are on the crystal's structure and ground state.", "Nearly all the compounds of Fr from which the hull is built are copies of like elements' compounds, so a missing competing phase is likelier than usual.", "Without spin–orbit coupling, the gap in r²SCAN+rVV10 of a compound of Pb, Bi or Po can be far wider than the real one, as it is in PbTe and Bi₂Te₃.", "With spin–orbit coupling a gap in r²SCAN+rVV10 is usually too narrow, so it needn't be nearer the real one than the gap without."], "structure": {"origin_choice": 2, "cell": {"a": 5.469, "b": 7.757, "c": 7.706}, "sites": [["Fr", "2a", 0.25, 0.25, 0.0924], ["Na", "4e", 0.25, 0.0395, 0.6065], ["Bi", "2b", 0.25, 0.75, 0.3086]], "relaxed_in": "r²SCAN+rVV10", "starting_structure": "a guess, made by putting other elements into another crystal's structure, with its cell estimated from like compounds, by learned potentials and a fit to DFT's volumes"}, "values": {"r²SCAN_gap_without_the_coupling_eV": 0.2, "r²SCAN_gap_with_the_coupling_eV": 0.0}, "ground_state": {"method": "r²SCAN+rVV10", "program": "dft", "energy_above_hull_meV_per_atom": 0, "magnetic_order": "none"}, "notes_on_the_results": {"notes": ["With the coupling any gap is under 0.05 eV in this functional, so there are no band edges to tell of.", "The remaining notes are on the crystal's structure and ground state.", "Spin–orbit coupling takes the ground state's density of states at the Fermi level from 0.00 to 0.09 per eV per atom."]}, "run_times": {"this_property": ["r²SCAN single point, 2 runs (8 atoms): 10 s (45 k-points) and 27 s (128 k-points) on 4 vCPUs (Intel Xeon).", "r²SCAN single point with band energies (8 atoms, 72 k-points, bands at 102 k-points): 6 s on 16 vCPUs (AMD EPYC).", "r²SCAN single point with band energies, 2 runs (8 atoms, 72 k-points): 18 s (bands at 15 k-points) and 18 s (bands at 4 k-points) on 4 vCPUs (Intel Xeon).", "r²SCAN+SOC single point with band energies (8 atoms, 48 k-points, with a search for the band edges over many further k-points): 2.6 min on 16 vCPUs (Intel Xeon).", "Together these used 49 vCPU-minutes."]}}